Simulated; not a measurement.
{"formula": "RbNi2F6", "space_group": "Fd-3m", "property": "optical response and colour of a metal", "method": {"name": "r²SCAN+U (U = 2.4 eV on Ni)", "program": "dft", "known_error": "In our tests on 21 metals, its reflectance near 633 nm missed the measured one by 4 percentage points in the median, but by 19 to 28 in copper, TiN and AuAl₂, and in an earlier test by 38 in VN."}, "notes": ["The spectrum is that of independent particles, without local fields or spin–orbit coupling. The free electrons' damping isn't calculated, but taken as 0.1 eV. The transitions between bands are smeared by 0.1 eV, and their lifetimes, which would smooth peaks and dips, are left out.", "A reflectance is a flat surface's at normal incidence, and the colour is that of its mirror reflection in daylight. They and ε are means over polarisations. The film is free-standing and has that mean ε, and the sunlight is AM1.5G. The sphere is far smaller than the wavelength, and a value for a range is a mean over photon energy. The dip is the lowest clear local minimum from 390 to 750 nm, and its place is only rough.", "These are the figures of the magnetic order that is given, and can change much with that order. The plasma energy and colour can be far off if the moments are false.", "The lowest plasmon is taken as the first energy at which ε₁ rises through zero with an ε₂ under 2, or under 5 if that zero is sharp. The strongest peak of energy loss can lie far higher.", "The remaining notes are on the crystal's structure and ground state.", "r²SCAN+U can choose the wrong magnetic order, or give one to a crystal that really has none."], "caution": "The crystal's structure or ground state is in some doubt; see the notes after the results.", "structure": {"origin_choice": 2, "cell": {"a": 10.067}, "sites": [["Rb", "8a", 0.125, 0.125, 0.125], ["Ni", "16d", 0.5, 0.5, 0.5], ["F", "48f", 0.4288, 0.125, 0.125]], "relaxed_in": "r²SCAN+U (U = 2.4 eV on Ni)", "starting_structure": "a calculated one from the Materials Project"}, "values": {"unscreened_plasma_energy_of_free_electrons_eV": 1.7, "lowest_plasmon_eV": 1.54, "interband_onset_eV": null, "width_of_clear_window_above_plasmon_eV": 6.73, "reflectance_percent": {"450 nm": 4, "550 nm": 2, "633 nm": 1, "650 nm": 1}, "permittivity_at_633_nm": {"ε1": 1.2, "ε2": 0.33}, "dip_in_reflectance": {"wavelength_nm": 680, "reflectance_percent": 0}, "interband_ε2": {"0.5 eV": 12, "0.75 eV": 3.5, "1 eV": 1.8, "1.25 eV": 0.4, "1.5 eV": 0.07, "2 eV": 0.32, "3 eV": 0.87, "5 eV": 0.31}, "colour_CIELAB": {"L*": 15, "a*": -3, "b*": -15, "C*": 16}, "sunlight_absorbed_by_an_opaque_piece_percent": 69, "daylight_through_a_10_nm_film_percent": 95, "absorption_of_a_small_sphere_in_water_um2_per_um3": {"400 to 700 nm": 6.1, "700 to 1350 nm": 24}, "mean_interband_ε2_from_800_to_2500_nm": 2.5}, "ground_state": {"method": "r²SCAN+U", "program": "dft", "energy_above_hull_meV_per_atom": 21, "magnetic_order": "ferromagnetic"}, "notes_on_the_results": {"notes": ["With the transitions between bands, the lowest plasmon lies at 1.54 eV, where the mean ε₁ rises through zero and ε₂, with the free electrons' part, is 0.15.", "Up to 8 eV, the mean ε₂ of the transitions between bands has local peaks of 0.93 at 2.8 eV and 0.65 at 5.3 eV. It is already over 1 at 0.3 eV, the lowest energy that is looked at, so no onset is given. But it falls under 1 higher up. Counting only energies below 5 eV, it stays there longest from 1.15 eV, and that stretch ends at 8.27 eV. It stays under 1 from the plasmon up to 8.27 eV, which is a clear window of 6.73 eV.", "Between 0.5 and 5 eV, a small sphere of it in water absorbs with its most prominent peak at 1.13 eV, where its cross-section for each volume is 75 μm² per μm³ and ε is −2.9 + 1.3i. The sphere's plasmon needs ε₁ near −3.5 and a small ε₂.", "The remaining notes are on the crystal's structure and ground state.", "The crystal's relaxation began in space group Imma with 18 atoms in the primitive cell, and ended within 0.03 Å of the higher symmetry of space group Fd-3m.", "The gap depends on the magnetic order: on the k-points of the final runs in r²SCAN+U, an order with opposed spins at +19.8 meV per Ni has a gap of about 0.5 eV, where the given order has none.", "The crystal comes out as a metal with its U, which suits insulators: a U favours moments, and an order of charges or orbitals that would open a gap can be missed."]}, "run_times": {"this_property": ["r²SCAN+U single point with independent-particle optics (18 atoms, 7×7×7 k-mesh, 99 empty bands, spin-polarised): 55 min on 16 vCPUs (AMD EPYC)."]}}